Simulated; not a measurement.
{"step": "Ru(CH3)Cl3* + H* → RuCl3* + CH4*", "face": "RuAl(110)", "about": "Part of a network of reactions for the thermal atomic layer deposition of RuAl on itself. The slab was cut from the crystal at rev-vdW-DF2's lattice (a = 2.993 Å), and is 6.3 Å thick, with its lowest 50% of atoms held and Al and Ru outermost. In rev-vdW-DF2 its surface energy is 42% above that of the lowest face that was tried, (100), at chemical potentials midway between those of the film's equilibria with its two neighbouring solids. In rev-vdW-DF2's tests of this slab with Cl, CO and an adatom, a finer k-mesh than the energies' moved an energy of adsorption by up to 0.007 eV (0.4%), a wider cell (where the site was the same) by 0.01 eV (0.6%), and more held layers by 0.05 eV (2.7%), where the percentages are of those energies' mean size. The clean slab has no moment in rev-vdW-DF2, but r²SCAN+rVV10 has a magnetic state that is 1 meV an atom lower, which isn't used.", "method": "Plane-wave PAW DFT in our DFT code. rev-vdW-DF2 made the structures and vibrations, from starts that learned potentials proposed, and r²SCAN+rVV10, optB88-vdW and RPBE are single points on those structures. optB88-vdW is close kin to rev-vdW-DF2, so their agreement shows little, and RPBE has no dispersion, so it binds large fragments too weakly. A star marks what is adsorbed. Each fragment is alone in its cell on a clean face, where a film that grows is crowded and rough. Energies are electronic, with no zero-point energy unless they say so. The slab is Al32Ru32, with its lowest 32 atoms held, in a cell of 1.01 nm² by 25 Å, with a dipole correction. Its k-mesh is 2×2 shifted for structures and 3×3 for energies, which are extrapolated from a Gaussian smearing of 0.2 eV. Each energy had a search for lower electronic states. rev-vdW-DF2's also tested for a magnet, and the other methods have spin only where it found one. Wavenumbers are with the slab held still, so by the reduced mass the stretch of a bond to one of its atoms is too low, by up to about half where that atom is much the lighter. Reactants and products are each at their lowest found, and apart, from runs that aren't among those timed here. Atoms count as bonded within 1.22 times the sum of their covalent radii plus 0.1 Å, and hollows of different stacking aren't told apart.", "search": "The learned potential PET-MAD began 18 scans and 40 guesses with the bonds half made, and refined the lowest, which it also tried at 24 other places. Another learned potential climbed from 32 copies of the lowest tops. DFT tried 4 of the lowest paths, and a lower one may exist. Moves between sites and conformers are taken to be faster than the step. One calculator jumped between all these structures, which is the likely cause of any warning on its trajectory's energy.", "known_errors": ["Against 15 barriers of small molecules on Ru, Rh, Ir and NiAl, derived from measurements (three are those of functionals that match molecular beams, one of them RPBE), the mean absolute error was 0.41 eV (46% of the mean size) in rev-vdW-DF2, 0.50 (55%) in r²SCAN+rVV10, 0.35 (39%) in optB88-vdW and 0.16 (18%) in RPBE. On average rev-vdW-DF2 put the 7 from the gas 0.56 eV (77%) too low, the 5 splittings on the surface 0.29 eV (31%) too low and the 3 recombinations 0.28 eV (22%) too high. In rev-vdW-DF2, 29 differences between them of over 0.2 eV (0.87 on average) were 58% off, and 86% had the right sign. So rev-vdW-DF2 missed our pass mark (0.2 eV and 25%, with differences under 50% off and 85% right in sign). RPBE met it. Trends between faces are barely tested. No measured case had a halogen, a precursor or a large ligand, or was on Mo or a silicide.", "In all 26 whole reactions that were checked against tabulated enthalpies (of metal halides, carbonyls and RuO₄), all four methods put the way from the gaseous precursor to the film too far uphill, by a mean 1.6 to 1.9 eV a molecule (47% to 57% of the mean size). Their spread doesn't show this error, and how it's shared among the steps is unknown.", "A random 162 steps were searched again on PET-MAD alone, about three times as hard and from another seed. In rev-vdW-DF2 its top was over 0.1 eV lower (about 14% of a typical barrier) in 24, and that much higher in 11. Only 10 of the lower ones were converged saddles that lead to the products, and those were at most 0.5 eV lower.", "As a test of the program alone, VASP made r²SCAN+rVV10 single points on the same structures for 1099 steps of smaller fragments without spin. Its barriers differed from our DFT code's by a mean 0.004 eV (0.6% of their mean size), and by at most 0.03."], "outcome": "The top is a saddle that was converged on DFT's forces, with a negative curvature along its mode. DFT relaxations from its two sides gave the structures before and after it. Those could stop at 0.05 eV/Å, so either may be a shelf and no true minimum. It's the highest point of a path of several stages, not all of which DFT followed.", "top_above_the_reactants_eV": {"rev-vdW-DF2": 0.93, "r²SCAN+rVV10": 1.11, "optB88-vdW": 0.89, "RPBE": 0.87, "range": "0.24 eV, 25% of their mean size (0.22 eV without RPBE)"}, "reaction_energy_eV": {"rev-vdW-DF2": 0.62, "r²SCAN+rVV10": 0.78, "optB88-vdW": 0.56, "RPBE": 0.44, "range": "0.34 eV, 57% of their mean size (0.22 eV without RPBE)", "signs": "agree"}, "rates": {"about": "By transition-state theory, at kT/h over the highest in free energy of the top and the two sides, with no tunnelling, diffusion or count of equivalent paths. Where two fragments meet, a constant is per site, and is to be multiplied by both coverages. The adsorbate's atoms vibrate harmonically on a rigid slab, with imaginary modes and those under 50 cm⁻¹ raised to that, which understates the entropy of what is loosely bound.", "°C": [200, 300, 400], "forward": {"rev-vdW-DF2_zero_point_change_to_the_top_eV": 0.01, "rev-vdW-DF2_prefactor_over_the_top_at_300_°C_per_s": "2.9e+13", "log10_rate_constant_per_s": {"rev-vdW-DF2": [3.3, 5.1, 6.4], "r²SCAN+rVV10": [1.4, 3.5, 5.1], "optB88-vdW": [3.8, 5.5, 6.8], "RPBE": [4.0, 5.7, 6.9], "range": [2.6, 2.2, 1.8], "range_without_RPBE": [2.4, 2.0, 1.7]}}, "backward": {"rev-vdW-DF2_zero_point_change_to_the_top_eV": -0.08, "rev-vdW-DF2_prefactor_over_the_top_at_300_°C_per_s": "3.7e+10", "log10_rate_constant_per_s": {"rev-vdW-DF2": [8.2, 8.6, 8.8], "r²SCAN+rVV10": [7.9, 8.3, 8.6], "optB88-vdW": [8.0, 8.4, 8.7], "RPBE": [6.9, 7.5, 7.9], "range": [1.3, 1.1, 0.9], "range_without_RPBE": [0.3, 0.3, 0.2]}}}, "in_rev-vdW-DF2": {"apart": {"Ru(CH3)Cl3*": "Ru to 1 Al and 2 Ru; C to 1 Ru; H to 1 Ru; Cl to 1 Ru (×3)", "H*": "H to 2 Ru", "RuCl3*": "Ru to 2 Al and 2 Ru; Cl to 1 Ru; Cl to 2 Ru (×2)", "CH4*": "no bond to the slab"}, "along_the_path": {"before": {"eV_against_the_top_on_the_structures_mesh": -0.18, "parting_Ru1–C2_Å": 2.14, "forming_C2–H9_Å": 2.14, "bonded": "Ru to 1 Al; Cl to 1 Ru (×3); H to 1 Ru"}, "top": {"eV_against_the_top_on_the_structures_mesh": 0.0, "parting_Ru1–C2_Å": 2.16, "forming_C2–H9_Å": 1.49, "bonded": "Ru to 1 Al and 2 Ru; Cl to 1 Ru; Cl to 1 Al and 1 Ru (×2); H to 1 Ru"}, "after": {"eV_against_the_top_on_the_structures_mesh": -0.08, "parting_Ru1–C2_Å": 2.38, "forming_C2–H9_Å": 1.19, "bonded": "Ru to 1 Al and 2 Ru; Cl to 1 Ru; Cl to 1 Al and 1 Ru (×2)"}}, "at_the_top": {"bonds_to_the_slab_Å": {"Ru1–Al(s)": [2.47], "Ru1–Ru(s)": [2.91, 2.94], "Cl6–Ru(s)": [2.38], "Cl7–Ru(s)": [2.49], "Cl7–Al(s)": [2.82], "Cl8–Ru(s)": [2.5], "Cl8–Al(s)": [2.82], "H9–Ru(s)": [1.89]}, "own_bonds_Å": {"Ru1–C2": 2.16, "C2–H3": 1.1, "C2–H4": 1.11, "C2–H5": 1.1, "Ru1–Cl6": 2.35, "Ru1–Cl7": 2.4, "Ru1–Cl8": 2.44, "Ru1–H9": 1.73}, "bader_charge_e": -1.31, "bader_charges_e": {"Ru1": 0.29, "C2": -0.15, "H3": 0.04, "H4": 0.03, "H5": 0.04, "Cl6": -0.46, "Cl7": -0.52, "Cl8": -0.54, "H9": -0.04}, "work_function_eV": {"clean": 4.91, "with_it": 4.76}, "d_band_centre_of_the_bonded_atoms_when_clean_eV": -0.83, "largest_move_of_a_slab_atom_Å": 0.18, "wavenumbers_cm-1": "357i 48 51 61 125 139 152 169 184 196 223 224 235 261 293 313 393 476 905 952 1215 1368 1404 1472 2845 3004 3060", "structure_Å": "Ru1 0.00 0.00 2.19; C2 -0.18 1.82 3.34; H3 -1.17 2.29 3.42; H4 -0.02 1.14 4.21; H5 0.61 2.57 3.30; Cl6 -2.30 -0.39 2.51; Cl7 2.38 0.30 2.26; Cl8 0.42 -2.40 2.23; H9 -0.22 1.68 1.86; Al(s) 0.60 -0.50 -0.15; Ru(s) -2.02 -0.49 0.15; Ru(s) -0.33 1.93 -0.01; Al(s) 2.26 1.98 0.00; Ru(s) 3.22 -0.47 0.04; Al(s) -1.19 -2.94 -0.01; Ru(s) 1.43 -2.99 0.02"}}, "run_times": ["a search for a fragment's poses with the learned potential PET-MAD (72 atoms): 375 s on 16 vCPUs (AMD EPYC).", "a search for a step's saddles with the learned potential PET-MAD (73 atoms): 1,801 s on 16 vCPUs (Intel Xeon).", "rev-vdW-DF2 search for a saddle and its ends in our DFT code, with the learned potential PET-MAD choosing the steps, 2 runs (73 atoms): 385 to 926 s each on 16 vCPUs (AMD EPYC).", "rev-vdW-DF2 relaxation of a slab in our DFT code (64 atoms): 22 s on 16 vCPUs (AMD EPYC).", "rev-vdW-DF2 single point on a slab in our DFT code, with a search for lower electronic states, 3 runs (64 to 73 atoms): 15 to 615 s each on 16 vCPUs (AMD EPYC, Intel Xeon).", "r²SCAN+rVV10 single point on a slab in our DFT code, with a search for lower electronic states, 2 runs (64 to 73 atoms): 202 to 269 s each on 16 vCPUs (Intel Xeon).", "optB88-vdW single point on a slab in our DFT code, with a search for lower electronic states, 2 runs (64 to 73 atoms): 29 to 308 s each on 16 vCPUs (AMD EPYC, Intel Xeon).", "RPBE single point on a slab in our DFT code, with a search for lower electronic states, 2 runs (64 to 73 atoms): 24 to 40 s each on 16 vCPUs (AMD EPYC).", "searches for saddles and their ends with a learned potential, and not DFT (73 atoms): 17 s on one shared H100.", "rev-vdW-DF2 force constants of an adsorbate by finite differences in our DFT code, 2 runs (73 atoms): 453 to 558 s each on 16 vCPUs (AMD EPYC, Intel Xeon)."]}